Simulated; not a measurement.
{"formula": "Sr2AgGa", "space_group": "P2_1/m", "property": "plasma frequency and Fermi velocity", "method": {"name": "r²SCAN", "program": "The DFT code and BoltzTraP2 26.3.1", "known_error": "In our tests on 28 metals, its plasma frequencies missed the measured ones by 13% in the median and were mostly too high, most of all in the magnets Fe and FeSn, at 1.7 and 2.6 times the measured."}, "notes": ["BoltzTraP2 interpolated the bands from 1660 irreducible k-points. The sums over the Fermi surface are at 300 K, without spin–orbit coupling. The plasma frequency is Drude's, unscreened. All electrons are taken to have one mean free path λ, which isn't calculated. Correlations that make electrons heavier are left out."], "structure": {"cell": {"a": 6.07, "b": 4.764, "c": 9.036, "beta": 105.05}, "sites": [["Sr", "2e", 0.2114, 0.25, 0.427], ["Sr", "2e", 0.7156, 0.25, 0.9298], ["Ag", "2e", 0.6697, 0.25, 0.2762], ["Ga", "2e", 0.1638, 0.25, 0.7772]], "relaxed_in": "r²SCAN", "starting_structure": "a calculated one from the Alexandria database"}, "values": {"plasma_frequency_eV": 2.63, "rms_fermi_velocity_1e5_m_per_s": 3.97, "resistivity_times_mean_free_path_1e-16_ohm_m2": 32.2, "lowest_plasma_frequency_eV": 1.45, "highest_plasma_frequency_eV": 3.99, "resistivity_times_mean_free_path_along_best_axis_1e-16_ohm_m2": 15.6, "resistivity_times_mean_free_path_along_worst_axis_1e-16_ohm_m2": 77.8}, "ground_state": {"method": "r²SCAN", "program": "dft", "energy_above_hull_meV_per_atom": 46, "magnetic_order": "none"}, "notes_on_the_results": {"notes": ["The plasma frequency is 3.99 eV along b, 1.63 at 3° from [10−1] and 1.45 at 20° from [101], with a root mean square of 2.63. On their own k-mesh, these sums have 0.53 states per eV and atom at the Fermi level.", "The resistivity times λ is 15.6 × 10⁻¹⁶ Ω m² along b, 61.8 at 5° from c and 77.8 at 5° from the normal to the bc plane, with a harmonic mean of 32.2."]}, "run_times": {"this_property": ["r²SCAN single point with band energies, 7 runs (8 atoms, 200 k-points): from 8 s (bands at 86 k-points) to 33 s (bands at 320 k-points) on 16 vCPUs, summing to 2.4 min.", "BoltzTraP2, band interpolation and Boltzmann transport, 4 runs (8 atoms, 5 bands): from 3 s (86 irreducible k-points) to 16 s (1,660 irreducible k-points) on 4 vCPUs (AMD EPYC), summing to 28 s.", "Together these used 40 vCPU-minutes."]}}